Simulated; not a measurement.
{"formula": "Li4RhSnO6", "space_group": "C2", "property": "refractive index and optical absorption", "method": {"name": "r²SCAN by independent particles, moved to HSE06's gap, without excitons, local fields, phonons or spin–orbit coupling", "program": "dft", "known_error": "We have no test on magnets, and in our tests on 54 other crystals with direct gaps over 1.2 eV, it missed the refractive index measured below the gap by 3% on average."}, "notes": ["Spin–orbit coupling, which is left out, may change the gap and this spectrum.", "The onsets share the error of HSE06's gap. In our one test on a magnet of a 4d or 5d metal HSE06's gap was about 2 eV wider than the measured one, and in 44 magnetic insulators of 3d metals it missed by 0.7 eV on average.", "The remaining notes are on the crystal's structure and ground state.", "The magnetic orders were compared without spin–orbit coupling, which is strong on Rh, and can change which is lowest.", "r²SCAN can choose the wrong magnetic order, or give one to a crystal that really has none."], "caution": "Some of these results are doubtful; see the notes after them.", "values": {"refractive_index_at_long_wavelengths": 2.24, "electronic_permittivity": 5.04, "refractive_index_at_589_nm": 2.54, "refractive_index_at_589_nm_by_polarisation": {"at 5° from a": 1.24, "nearly perpendicular to the ab plane": 2.19, "along b": 4.2}, "birefringence_at_long_wavelengths": 0.436, "birefringence_at_589_nm": 2.959, "abbe_number": null, "onset_of_direct_absorption_at_1_per_μm_eV": 1.87, "onset_above_band_gap_eV": 0.04, "onset_of_direct_absorption_at_10_per_μm_eV": 1.96, "direct_absorption_at_589_nm_per_μm": 23, "efficiency_of_an_ideal_solar_cell_0.5_μm_thick_by_direct_absorption_percent": 20.8}, "structure": {"cell": {"a": 5.222, "b": 9.022, "c": 5.132, "beta": 109.36}, "sites": [["Li", "2a", 0, 0, 0], ["Li", "2a", 0, 0.3035, 0], ["Li", "2a", 0, 0.6204, 0], ["Li", "2b", 0, 0.4769, 0.5], ["Rh", "2b", 0, 0.1422, 0.5], ["Sn", "2b", 0, 0.8056, 0.5], ["O", "4c", 0.2265, 0.9766, 0.7336], ["O", "4c", 0.247, 0.1462, 0.2627], ["O", "4c", 0.241, 0.2922, 0.7324]], "relaxed_in": "r²SCAN", "starting_structure": "a calculated one from the Open Quantum Materials Database"}, "ground_state": {"method": "r²SCAN", "program": "dft", "energy_above_hull_meV_per_atom": 12, "magnetic_order": "antiferromagnetic"}, "notes_on_the_results": {"notes": ["Every transition is moved up by 1.51 eV, which makes the least direct gap 1.87 eV, as in HSE06. The band gap in HSE06 is 1.83 eV, and without phonons nothing is absorbed between the two.", "The transition across r²SCAN's least direct gap is weak: its Kane energy 2|p|²/m is 0.01 eV, as a mean over polarisations. No transition at that point up to 3.0 eV higher has a mean Kane energy of 1 eV. But absorption is strong just above that gap, so the transition across the least direct gap doesn't describe the edge.", "Some polarisation reaches 1 per μm at 1.87 eV, and at 2.20 eV all of them do, a spread of 0.33 eV. The first polarisation lies along a and the last at 6° from c, 76° apart.", "Up to 9 eV, the mean ε₂, smoothed by 0.1 eV, has 5 peaks, of which the lowest in energy and the most prominent are 6.1 at 2.2 eV, 1.7 at 3.5 eV, 1.6 at 4.8 eV and 7.2 at 6.7 eV.", "Light of 589 nm lies above the direct gap, so the index there is the real part of a complex one, which we haven't tested and which can change fast with the wavelength. The mean index doesn't rise from 656 nm to 486, where it is 3.02 and 1.28, so it has no Abbe number.", "The mean indices, the absorption, its onsets and the efficiency are from n and k averaged over the three principal polarisations, whose permittivities are the eigenvalues of the complex tensor. The electronic permittivity is the mean of those eigenvalues in the static limit, and so needn't be the mean index squared. At 589 nm the three polarisations have indices of 1.25, 2.18 and 4.20, and coefficients 4πk/λ of 26, 0.47 and 43 per μm. The onsets that are given for single polarisations are for linear ones, which needn't be these. Where the polarisations differ much, a real film or powder can be far from their mean, depending on its grains' size and orientation. Strong transitions at lower photon energies push at least one polarisation's ε₁ near or below zero there. Local fields and those transitions' lifetimes would move and weaken that resonance, so the values at this wavelength are only rough.", "Sunlight (AM1.5G) offers 18.7 mA/cm² above the band gap of 1.83 eV, of which a film 500 nm thick on a mirror, with no reflection at its front, absorbs 14.8. With only the radiative loss of a perfect absorber with that gap, a film's efficiency would be 20.8%. That is as uncertain as the absorption near the edge.", "At photon energies where a polarisation has a negative ε₁ and an ε₂ under 0.05, it reflects light and hardly absorbs it, so its k counts as zero in the absorption, the onsets and the efficiency.", "The shift exceeds the gap that it corrects, so the strength of the absorption near the edge is uncertain. Where that absorption is strong, the index is uncertain too, even at long wavelengths. In a magnet one shift for all transitions is crude, and those within an ion's own shell, which colour many such crystals, are missing.", "HSE06 can hold up moments and open a false gap in a compound of a 4d or 5d metal that is really a metal, as many ruthenates and molybdates are.", "The remaining notes are on the crystal's structure and ground state.", "Without a U, the gap in r²SCAN of a compound with moments on an open d shell can be several times too narrow."]}, "run_times": {"this_property": ["HSE06 single point with band energies (24 atoms, 32 k-points, bands at 6 k-points, spin-polarised): 1.8 min on 16 vCPUs (Intel Xeon).", "r²SCAN single point with independent-particle optics (24 atoms, 160 k-points, 146 bands, k·p interpolation between the k-points, spin-polarised): 1.7 min on 16 vCPUs (Intel Xeon).", "r²SCAN single point with independent-particle optics (24 atoms, 160 k-points, 1 k-point for the optics, 37 empty bands, spin-polarised): 49 s on 16 vCPUs (Intel Xeon).", "Together these used 70 vCPU-minutes."]}}